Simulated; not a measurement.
{"formula": "Y2Cu(SO4)2(TeO3)2", "space_group": "P-1", "property": "vacancy", "of": {"defect": "O vacancy", "site": ["O", "2i", 0.1415, 0.7436, 0.937], "charge": 0}, "method": {"name": "r²SCAN supercell, relaxed in a fixed cell", "program": "dft", "known_error": "In 25 pure metals the vacancy's energy was 0.3 eV from the measured one on average and up to 1.1 eV off, and O's in twelve oxides 0.8 eV and up to 1.9; no alloy or metallic compound was checked, and of magnetic compounds only two oxides, whose O vacancies were 0.3 and 0.9 eV too high."}, "notes": ["It is in an antiferromagnetic supercell of 126 atoms that repeats every 11.9 Å.", "In the compound the chemical potential of O is at most its element's, and wherever it is lower, the vacancy costs less by as much.", "Only the neutral defect was calculated, though in a crystal with a gap a charged one may cost less.", "An element's sites are numbered in the order in which the structure lists them.", "The values leave out spin–orbit coupling.", "The remaining notes are on the crystal's structure and ground state.", "r²SCAN can choose the wrong magnetic order, or give one to a crystal that really has none."], "caution": "The crystal's structure or ground state is in some doubt; see the notes after the results.", "structure": {"cell": {"a": 5.162, "b": 7.847, "c": 8.132, "alpha": 62.34, "beta": 74.11, "gamma": 85.26}, "sites": [["Y", "2i", 0.0673, 0.2505, 0.5206], ["Cu", "1a", 0, 0, 0], ["Te", "2i", 0.4925, 0.7279, 0.1528], ["S", "2i", 0.2568, 0.7461, 0.7507], ["O", "2i", 0.1477, 0.5842, 0.7391], ["O", "2i", 0.1415, 0.7436, 0.937], ["O", "2i", 0.1773, 0.9212, 0.5935], ["O", "2i", 0.2528, 0.928, 0.1562], ["O", "2i", 0.2542, 0.56, 0.3885], ["O", "2i", 0.2705, 0.1864, 0.7568], ["O", "2i", 0.4473, 0.2606, 0.2861]], "relaxed_in": "r²SCAN", "starting_structure": "a measured one from the Crystallography Open Database"}, "values": {"formation_energy_with_its_atom_put_in_its_element_eV": 2.63, "the_same_with_no_atom_moved_eV": 2.99, "element_as": "O₂ molecules", "change_of_net_moment_muB": 0.0}, "ground_state": {"method": "r²SCAN", "program": "dft", "energy_above_hull_meV_per_atom": 0, "magnetic_order": "antiferromagnetic"}, "notes_on_the_results": {"notes": ["Of the sites that DFT relaxed, the cheapest is O2.", "Relaxing moves the nearest atom, S, by 0.14 Å inwards.", "The crystal's gap in r²SCAN is 1.69 eV, and the vacancy leaves no level deep in it, and no free electrons or holes. Its filled levels lie in the valence band or near it, so any electrons that it frees lie that low, which doesn't rule out a deep donor.", "A learned potential (PET-OMat) gave DFT its first guesses, and found no other low minimum by pushing the atoms around this vacancy. Also relaxed: O1, 0.30 eV higher (its largest move is O's 0.30 Å and its highest filled level lies about 0.3 eV above the valence band); O3, 0.46 eV higher (its largest move is O's 0.78 Å and its highest filled level lies about 0.3 eV above the valence band); O7, 0.51 eV higher (its largest move is O's 0.31 Å); O4, 0.62 eV higher; O6, 0.71 eV higher; O5, 0.90 eV higher.", "The remaining notes are on the crystal's structure and ground state.", "Without a U, the gap in r²SCAN of a compound with moments on an open d shell can be several times too narrow."]}, "run_times": {"this_property": ["The learned potential PET-OMat, relaxations of a supercell with a vacancy (125 atoms, 7 defect positions): 3.5 min on 16 vCPUs (Intel Xeon).", "r²SCAN relaxation in a fixed cell, 10 runs (8 k-points, spin-polarised): from 1.9 min (125 atoms, 6 steps) to 6.9 min (125 atoms, 7 steps) on 16 vCPUs, summing to 29 min.", "r²SCAN single point, 10 runs (spin-polarised): from 20 s (42 atoms, 36 k-points) to 3.1 min (125 atoms, 8 k-points) on 16 vCPUs, summing to 14 min.", "Together these used 13 vCPU-hours.", "Its runs, timed or not, include those on the perfect crystal, but not any shared ones behind its element's energy."]}}